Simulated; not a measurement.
{"series": "H at the O vacancy of amorphous Al₂O₃ in a stack of Al₂O₃ on Al₀.₂₅Ga₀.₇₅N(0001), by its depth at interface 1, the Ga face, (0001), of Al₀.₂₅Ga₀.₇₅N under Al₂O₃", "what_changes": "its depth, and with it the local bonds and strain, which differ from site to site", "about": "These values are gathered from the members' own records, and the series may have further members that aren't given here. A pair of members is compared in the methods that have both. The methods disagree on it if two put it in opposite orders, each by more than any stated margin, and it's otherwise too close to tell if one is within that margin. Signs are counted likewise. A percentage is null where the mean size is within the margin. Agreement between methods doesn't show that they're right.", "quantities": [{"quantity": "the binding energy against the free atoms or radicals, in eV, with the Fermi level at mid-gap in Al₀.₂₅Ga₀.₇₅N", "methods_and_checks": ["Plane-wave PAW DFT, with waves that fade out about a cutoff of 510 eV and end at 561, the one k-point (¼, ¼, ¼) and 0.01 eV of Gaussian smearing. The meta-GGA r²SCAN and the screened hybrid HSE06 each relaxed all the atoms, at a fixed lattice. The learned potential PET-MAD proposed the forms. Each defect is in its lowest held charge, and a group such as OH is whole unless a note says otherwise. A layer's band edges are calculated apart, in the same functional on a k-mesh, and lined up by the potential at its inner atoms. They are the bulk material's, and lack a thin layer's confinement, though a monolayer's are those of the lone sheet. A crystal's have r²SCAN's shift from spin–orbit coupling, which nothing else has, and a glass's lie in the tails of its bands. Against 10 measured activation energies of H₂'s reaction with dangling bonds and of the H's loss, with zero-point terms, HSE06 was 0.35 eV off on average (16% of their size). That missed our marks, but beat predicting no change between like cases. The others' mean misses were: HISS 0.36 eV (17%), r²SCAN 0.39 eV (18%). At the Si and Ge of a channel, its barriers counted from H₂ in the gas were on average 0.33 eV too low (21%), and its energies to free an H atom 0.48 eV too high (18%). Some of the measured barriers count from H₂ dissolved in the oxide, which could move that first error by 0.1 eV (6%) either way. Those are all in Si, SiGe, SiC or SiO₂, and no other material's, passivant's or step's energy was checked. r²SCAN's anharmonic X–H stretches were on average 2.6% from 12 measured ones, some of them on free surfaces. That failed our check, as it did no better between like cases than predicting no change. Against 10 measured levels of dangling bonds at Si and SiC under SiO₂, HSE06 was 0.58 eV off on average (28% of the gap). That failed our check, as it did no better between like cases than predicting no change. On Si its +1/0 levels were on average 0.31 eV too low (28%), and its 0/−1 levels 0.13 eV too high (12%). On SiC those of a C adatom over a second-layer C, which may not be the measured centre, were 2.01 eV too high (62%). On the hollow site, which was tried afterwards, its +1/0 level was 0.43 eV too low (13%), and its 0/−1 level 0.92 eV too high (28%). Against 46 measured levels of main-group defects in bulk crystals, placed in the middle of such stacks' channels, HSE06 gave a value for 43, and was 0.13 eV off on average (7% of the gap). That missed our marks, but beat predicting no change between like cases. Against 24 measured levels of transition metals placed likewise, HSE06 was 0.18 eV off on average (13% of the gap). That passed our check. Against 9 measured levels in insulators, which are less surely assigned, HSE06 gave a value for 7, and was 0.54 eV off on average (8% of the insulator's calculated gap), mostly too low. That missed our marks, but beat predicting no change between like cases. Against 36 measured valence offsets at insulators, HSE06 was 0.73 eV off on average (36% of their size), mostly too low. That missed our marks, but beat predicting no change between like cases. HSE06's isotropic hyperfine couplings were a median of 22% from 9 measured ones. That missed our marks, but beat predicting no change between like cases. For Al₂O₃ on Al₀.₂₅Ga₀.₇₅N(0001), the HSE06 barrier for holes from Al₀.₂₅Ga₀.₇₅N into amorphous Al₂O₃, at its (0001) face, is 0.77 eV (77%) under the median of 2 laboratories' measurements. For Al₂O₃ on Al₀.₂₅Ga₀.₇₅N(0001), the HSE06 barrier for electrons from Al₀.₂₅Ga₀.₇₅N into amorphous Al₂O₃, at its (0001) face, is 0.64 eV (30%) under one laboratory's measurement. On Al₂O₃ on Al₀.₂₅Ga₀.₇₅N(0001): The disorder of so small a cell leaves a built-in field of about 0.6 V/nm in the film, in HSE06, which shifts its levels with depth. The Al₂O₃ has partly ordered, following the crystal, with its O in five planes, so it is no true glass, though its band edges are taken as the glass's."], "members": [{"member": "at a depth of 0.8 Å (O161, which was bonded to two Al and one Ga)", "note": "At mid-gap HSE06 has the charge +2 when bare, and +1 with the passivant. In HSE06's charge +3 the passivant has left the vacancy's neighbours, and bonds only to O164. That charge's energies and levels are those of the open vacancy with the passivant beside it. In HSE06's charge +2 the passivant has left the vacancy's neighbours, and bonds only to O164. That charge's energies and levels are those of the open vacancy with the passivant beside it. Bare: In r²SCAN charge +2 lies 0.18 eV lower, by its relaxation alone, once the defect has moved to a site nearby, which isn't counted here. With the passivant: In r²SCAN charge +3 lies 0.15 eV lower, by its relaxation alone, once the defect has moved to a site nearby, which isn't counted here.", "HSE06": 2.91, "HISS": 2.98, "r²SCAN": 3.22}, {"member": "at a depth of 1.1 Å (O164, which was bonded to two Al and one Ga)", "note": "At mid-gap HSE06 has the charge +2 when bare, and +1 with the passivant. In HSE06's charge +3 the passivant has left the vacancy's neighbours, and bonds only to O267. The stack's own O267 lies within 1.2 Å of the vacant site, so that charge's energies and levels aren't those of an open vacancy. In HSE06's charge +2 the passivant has left the vacancy's neighbours, and bonds only to O267. The vacancy has itself moved or spread, so that charge's energies and levels include a rearrangement, which the bare defect's may lack. With the passivant: In r²SCAN charge +3 lies 1.56 eV lower, by its relaxation alone, once the defect has moved to a site nearby, which isn't counted here. With the passivant: In HSE06 these atoms have left their sites in the clean stack, by up to 2.2 Å: in charge +3, O267; in charge +2, O185 and O267. The energies and levels of such a charge include that rearrangement.", "HSE06": 2.73, "HISS": 2.73, "r²SCAN": 3.08}, {"member": "at a depth of 2.7 Å (O234, which was bonded to four Al)", "note": "At mid-gap HSE06 has the charge +2 when bare, and +3 with the passivant. In HSE06's charge +3 the passivant has left the vacancy's neighbours, and bonds only to O164. That charge's energies and levels are those of the open vacancy with the passivant beside it. Bare: In HSE06 these atoms have left their sites in the clean stack, by up to 2.3 Å: in charge 0, Al189 and Al276. The energies and levels of such a charge include that rearrangement.", "HSE06": 1.85, "HISS": 1.92, "r²SCAN": 1.66}, {"member": "at a depth of 4.8 Å (O207, which was bonded to three Al)", "note": "At mid-gap HSE06 has the charge +2 when bare, and +3 with the passivant. In HSE06's charge +3 the passivant has left the vacancy's neighbours, and bonds only to O217. The vacancy has itself moved or spread, so that charge's energies and levels include a rearrangement. In HSE06's charge +2 the passivant has left the vacancy's neighbours, and bonds only to O217. The vacancy has itself moved or spread, so that charge's energies and levels include a rearrangement. This site's other passivants may count from the higher form, so their energies needn't compare with these. Bare: In HSE06's charge +2 the form given has rebonded, so that the defect left the site at which it was made, or spread into the glass. A level to a charge that stayed includes that rearrangement, which needn't be undone when the carrier returns. Bare: In r²SCAN charge +2 lies 1.03 eV lower, by its relaxation alone, once the defect has moved in another way, which isn't counted here. With the passivant: In r²SCAN charge +3 lies 0.50 eV lower, by its relaxation alone, once the defect has moved to a site nearby, which isn't counted here. With the passivant: In HSE06 these atoms have left their sites in the clean stack, by up to 1.9 Å: in charge +3 and +2, O217. The energies and levels of such a charge include that rearrangement.", "HSE06": 1.99, "HISS": 1.96, "r²SCAN": 1.84}], "agreement": {"margin": 0.05, "all methods": {"on_each_member's_sign": {"agree": 4, "disagree": 0}, "on_each_pair's_order": {"agree": 5, "disagree": 0, "too_close_to_tell": 1}}, "HISS against HSE06": {"on_each_member's_sign": {"agree": 4, "disagree": 0}, "on_each_pair's_order": {"agree": 5, "disagree": 0, "too_close_to_tell": 1}, "mean_difference": 0.0275, "mean_absolute_difference_as_percent_of_the_mean_size": 1.8, "mean_absolute_difference_in_changes_between_members_as_percent_of_their_mean_size": 9.4}, "r²SCAN against HSE06": {"on_each_member's_sign": {"agree": 4, "disagree": 0}, "on_each_pair's_order": {"agree": 6, "disagree": 0}, "mean_difference": 0.08, "mean_absolute_difference_as_percent_of_the_mean_size": 10.5, "mean_absolute_difference_in_changes_between_members_as_percent_of_their_mean_size": 53.1}}}, {"quantity": "the energy that passivation takes up, in eV, with atoms exchanged with their elements and the Fermi level at mid-gap in Al₀.₂₅Ga₀.₇₅N", "methods_and_checks": ["Plane-wave PAW DFT, with waves that fade out about a cutoff of 510 eV and end at 561, the one k-point (¼, ¼, ¼) and 0.01 eV of Gaussian smearing. The meta-GGA r²SCAN and the screened hybrid HSE06 each relaxed all the atoms, at a fixed lattice. The learned potential PET-MAD proposed the forms. Each defect is in its lowest held charge, and a group such as OH is whole unless a note says otherwise. A layer's band edges are calculated apart, in the same functional on a k-mesh, and lined up by the potential at its inner atoms. They are the bulk material's, and lack a thin layer's confinement, though a monolayer's are those of the lone sheet. A crystal's have r²SCAN's shift from spin–orbit coupling, which nothing else has, and a glass's lie in the tails of its bands. Against 10 measured activation energies of H₂'s reaction with dangling bonds and of the H's loss, with zero-point terms, HSE06 was 0.35 eV off on average (16% of their size). That missed our marks, but beat predicting no change between like cases. The others' mean misses were: HISS 0.36 eV (17%), r²SCAN 0.39 eV (18%). At the Si and Ge of a channel, its barriers counted from H₂ in the gas were on average 0.33 eV too low (21%), and its energies to free an H atom 0.48 eV too high (18%). Some of the measured barriers count from H₂ dissolved in the oxide, which could move that first error by 0.1 eV (6%) either way. Those are all in Si, SiGe, SiC or SiO₂, and no other material's, passivant's or step's energy was checked. r²SCAN's anharmonic X–H stretches were on average 2.6% from 12 measured ones, some of them on free surfaces. That failed our check, as it did no better between like cases than predicting no change. Against 10 measured levels of dangling bonds at Si and SiC under SiO₂, HSE06 was 0.58 eV off on average (28% of the gap). That failed our check, as it did no better between like cases than predicting no change. On Si its +1/0 levels were on average 0.31 eV too low (28%), and its 0/−1 levels 0.13 eV too high (12%). On SiC those of a C adatom over a second-layer C, which may not be the measured centre, were 2.01 eV too high (62%). On the hollow site, which was tried afterwards, its +1/0 level was 0.43 eV too low (13%), and its 0/−1 level 0.92 eV too high (28%). Against 46 measured levels of main-group defects in bulk crystals, placed in the middle of such stacks' channels, HSE06 gave a value for 43, and was 0.13 eV off on average (7% of the gap). That missed our marks, but beat predicting no change between like cases. Against 24 measured levels of transition metals placed likewise, HSE06 was 0.18 eV off on average (13% of the gap). That passed our check. Against 9 measured levels in insulators, which are less surely assigned, HSE06 gave a value for 7, and was 0.54 eV off on average (8% of the insulator's calculated gap), mostly too low. That missed our marks, but beat predicting no change between like cases. Against 36 measured valence offsets at insulators, HSE06 was 0.73 eV off on average (36% of their size), mostly too low. That missed our marks, but beat predicting no change between like cases. HSE06's isotropic hyperfine couplings were a median of 22% from 9 measured ones. That missed our marks, but beat predicting no change between like cases. For Al₂O₃ on Al₀.₂₅Ga₀.₇₅N(0001), the HSE06 barrier for holes from Al₀.₂₅Ga₀.₇₅N into amorphous Al₂O₃, at its (0001) face, is 0.77 eV (77%) under the median of 2 laboratories' measurements. For Al₂O₃ on Al₀.₂₅Ga₀.₇₅N(0001), the HSE06 barrier for electrons from Al₀.₂₅Ga₀.₇₅N into amorphous Al₂O₃, at its (0001) face, is 0.64 eV (30%) under one laboratory's measurement. On Al₂O₃ on Al₀.₂₅Ga₀.₇₅N(0001): The disorder of so small a cell leaves a built-in field of about 0.6 V/nm in the film, in HSE06, which shifts its levels with depth. The Al₂O₃ has partly ordered, following the crystal, with its O in five planes, so it is no true glass, though its band edges are taken as the glass's."], "members": [{"member": "at a depth of 0.8 Å (O161, which was bonded to two Al and one Ga)", "note": "At mid-gap HSE06 has the charge +2 when bare, and +1 with the passivant. In HSE06's charge +3 the passivant has left the vacancy's neighbours, and bonds only to O164. That charge's energies and levels are those of the open vacancy with the passivant beside it. In HSE06's charge +2 the passivant has left the vacancy's neighbours, and bonds only to O164. That charge's energies and levels are those of the open vacancy with the passivant beside it. Bare: In r²SCAN charge +2 lies 0.18 eV lower, by its relaxation alone, once the defect has moved to a site nearby, which isn't counted here. With the passivant: In r²SCAN charge +3 lies 0.15 eV lower, by its relaxation alone, once the defect has moved to a site nearby, which isn't counted here.", "HSE06": -0.64, "HISS": -0.71, "r²SCAN": -0.89}, {"member": "at a depth of 1.1 Å (O164, which was bonded to two Al and one Ga)", "note": "At mid-gap HSE06 has the charge +2 when bare, and +1 with the passivant. In HSE06's charge +3 the passivant has left the vacancy's neighbours, and bonds only to O267. The stack's own O267 lies within 1.2 Å of the vacant site, so that charge's energies and levels aren't those of an open vacancy. In HSE06's charge +2 the passivant has left the vacancy's neighbours, and bonds only to O267. The vacancy has itself moved or spread, so that charge's energies and levels include a rearrangement, which the bare defect's may lack. With the passivant: In r²SCAN charge +3 lies 1.56 eV lower, by its relaxation alone, once the defect has moved to a site nearby, which isn't counted here. With the passivant: In HSE06 these atoms have left their sites in the clean stack, by up to 2.2 Å: in charge +3, O267; in charge +2, O185 and O267. The energies and levels of such a charge include that rearrangement."}, {"member": "at a depth of 2.7 Å (O234, which was bonded to four Al)", "note": "At mid-gap HSE06 has the charge +2 when bare, and +3 with the passivant. In HSE06's charge +3 the passivant has left the vacancy's neighbours, and bonds only to O164. That charge's energies and levels are those of the open vacancy with the passivant beside it. Bare: In HSE06 these atoms have left their sites in the clean stack, by up to 2.3 Å: in charge 0, Al189 and Al276. The energies and levels of such a charge include that rearrangement.", "HSE06": 0.41, "HISS": 0.34, "r²SCAN": 0.68}, {"member": "at a depth of 4.8 Å (O207, which was bonded to three Al)", "note": "At mid-gap HSE06 has the charge +2 when bare, and +3 with the passivant. In HSE06's charge +3 the passivant has left the vacancy's neighbours, and bonds only to O217. The vacancy has itself moved or spread, so that charge's energies and levels include a rearrangement. In HSE06's charge +2 the passivant has left the vacancy's neighbours, and bonds only to O217. The vacancy has itself moved or spread, so that charge's energies and levels include a rearrangement. This site's other passivants may count from the higher form, so their energies needn't compare with these. Bare: In HSE06's charge +2 the form given has rebonded, so that the defect left the site at which it was made, or spread into the glass. A level to a charge that stayed includes that rearrangement, which needn't be undone when the carrier returns. Bare: In r²SCAN charge +2 lies 1.03 eV lower, by its relaxation alone, once the defect has moved in another way, which isn't counted here. With the passivant: In r²SCAN charge +3 lies 0.50 eV lower, by its relaxation alone, once the defect has moved to a site nearby, which isn't counted here. With the passivant: In HSE06 these atoms have left their sites in the clean stack, by up to 1.9 Å: in charge +3 and +2, O217. The energies and levels of such a charge include that rearrangement.", "HSE06": 0.27, "HISS": 0.3, "r²SCAN": 0.5}]}, {"quantity": "the level +3/+2 with the passivant, in eV over the valence edge of Al₀.₂₅Ga₀.₇₅N", "methods_and_checks": ["Plane-wave PAW DFT, with waves that fade out about a cutoff of 510 eV and end at 561, the one k-point (¼, ¼, ¼) and 0.01 eV of Gaussian smearing. The meta-GGA r²SCAN and the screened hybrid HSE06 each relaxed all the atoms, at a fixed lattice. The learned potential PET-MAD proposed the forms. Each defect is in its lowest held charge, and a group such as OH is whole unless a note says otherwise. A layer's band edges are calculated apart, in the same functional on a k-mesh, and lined up by the potential at its inner atoms. They are the bulk material's, and lack a thin layer's confinement, though a monolayer's are those of the lone sheet. A crystal's have r²SCAN's shift from spin–orbit coupling, which nothing else has, and a glass's lie in the tails of its bands. Against 10 measured activation energies of H₂'s reaction with dangling bonds and of the H's loss, with zero-point terms, HSE06 was 0.35 eV off on average (16% of their size). That missed our marks, but beat predicting no change between like cases. The others' mean misses were: HISS 0.36 eV (17%), r²SCAN 0.39 eV (18%). At the Si and Ge of a channel, its barriers counted from H₂ in the gas were on average 0.33 eV too low (21%), and its energies to free an H atom 0.48 eV too high (18%). Some of the measured barriers count from H₂ dissolved in the oxide, which could move that first error by 0.1 eV (6%) either way. Those are all in Si, SiGe, SiC or SiO₂, and no other material's, passivant's or step's energy was checked. r²SCAN's anharmonic X–H stretches were on average 2.6% from 12 measured ones, some of them on free surfaces. That failed our check, as it did no better between like cases than predicting no change. Against 10 measured levels of dangling bonds at Si and SiC under SiO₂, HSE06 was 0.58 eV off on average (28% of the gap). That failed our check, as it did no better between like cases than predicting no change. On Si its +1/0 levels were on average 0.31 eV too low (28%), and its 0/−1 levels 0.13 eV too high (12%). On SiC those of a C adatom over a second-layer C, which may not be the measured centre, were 2.01 eV too high (62%). On the hollow site, which was tried afterwards, its +1/0 level was 0.43 eV too low (13%), and its 0/−1 level 0.92 eV too high (28%). Against 46 measured levels of main-group defects in bulk crystals, placed in the middle of such stacks' channels, HSE06 gave a value for 43, and was 0.13 eV off on average (7% of the gap). That missed our marks, but beat predicting no change between like cases. Against 24 measured levels of transition metals placed likewise, HSE06 was 0.18 eV off on average (13% of the gap). That passed our check. Against 9 measured levels in insulators, which are less surely assigned, HSE06 gave a value for 7, and was 0.54 eV off on average (8% of the insulator's calculated gap), mostly too low. That missed our marks, but beat predicting no change between like cases. Against 36 measured valence offsets at insulators, HSE06 was 0.73 eV off on average (36% of their size), mostly too low. That missed our marks, but beat predicting no change between like cases. HSE06's isotropic hyperfine couplings were a median of 22% from 9 measured ones. That missed our marks, but beat predicting no change between like cases. For Al₂O₃ on Al₀.₂₅Ga₀.₇₅N(0001), the HSE06 barrier for holes from Al₀.₂₅Ga₀.₇₅N into amorphous Al₂O₃, at its (0001) face, is 0.77 eV (77%) under the median of 2 laboratories' measurements. For Al₂O₃ on Al₀.₂₅Ga₀.₇₅N(0001), the HSE06 barrier for electrons from Al₀.₂₅Ga₀.₇₅N into amorphous Al₂O₃, at its (0001) face, is 0.64 eV (30%) under one laboratory's measurement. On Al₂O₃ on Al₀.₂₅Ga₀.₇₅N(0001): The disorder of so small a cell leaves a built-in field of about 0.6 V/nm in the film, in HSE06, which shifts its levels with depth. The Al₂O₃ has partly ordered, following the crystal, with its O in five planes, so it is no true glass, though its band edges are taken as the glass's."], "members": [{"member": "at a depth of 0.8 Å (O161, which was bonded to two Al and one Ga)", "note": "In HSE06 these two charges are never the lowest together. In HSE06's charge +3 the passivant has left the vacancy's neighbours, and bonds only to O164. That charge's energies and levels are those of the open vacancy with the passivant beside it. In HSE06's charge +2 the passivant has left the vacancy's neighbours, and bonds only to O164. That charge's energies and levels are those of the open vacancy with the passivant beside it. Bare: In r²SCAN charge +2 lies 0.18 eV lower, by its relaxation alone, once the defect has moved to a site nearby, which isn't counted here. With the passivant: In r²SCAN charge +3 lies 0.15 eV lower, by its relaxation alone, once the defect has moved to a site nearby, which isn't counted here.", "HSE06": 2.21, "HISS": 2.67, "TASK": 1.68, "r²SCAN": 1.4}, {"member": "at a depth of 1.1 Å (O164, which was bonded to two Al and one Ga)", "note": "In HSE06 these two charges are never the lowest together. In HSE06's charge +3 the passivant has left the vacancy's neighbours, and bonds only to O267. The stack's own O267 lies within 1.2 Å of the vacant site, so that charge's energies and levels aren't those of an open vacancy. In HSE06's charge +2 the passivant has left the vacancy's neighbours, and bonds only to O267. The vacancy has itself moved or spread, so that charge's energies and levels include a rearrangement, which the bare defect's may lack. With the passivant: In r²SCAN charge +3 lies 1.56 eV lower, by its relaxation alone, once the defect has moved to a site nearby, which isn't counted here. With the passivant: In HSE06 these atoms have left their sites in the clean stack, by up to 2.2 Å: in charge +3, O267; in charge +2, O185 and O267. The energies and levels of such a charge include that rearrangement.", "HSE06": 1.97, "HISS": 2.31, "TASK": 1.58, "r²SCAN": 1.29}, {"member": "at a depth of 4.8 Å (O207, which was bonded to three Al)", "note": "In HSE06 these two charges are never the lowest together. In HSE06's charge +3 the passivant has left the vacancy's neighbours, and bonds only to O217. The vacancy has itself moved or spread, so that charge's energies and levels include a rearrangement. In HSE06's charge +2 the passivant has left the vacancy's neighbours, and bonds only to O217. The vacancy has itself moved or spread, so that charge's energies and levels include a rearrangement. This site's other passivants may count from the higher form, so their energies needn't compare with these. Bare: In HSE06's charge +2 the form given has rebonded, so that the defect left the site at which it was made, or spread into the glass. A level to a charge that stayed includes that rearrangement, which needn't be undone when the carrier returns. Bare: In r²SCAN charge +2 lies 1.03 eV lower, by its relaxation alone, once the defect has moved in another way, which isn't counted here. With the passivant: In r²SCAN charge +3 lies 0.50 eV lower, by its relaxation alone, once the defect has moved to a site nearby, which isn't counted here. With the passivant: In HSE06 these atoms have left their sites in the clean stack, by up to 1.9 Å: in charge +3 and +2, O217. The energies and levels of such a charge include that rearrangement.", "HSE06": 3.39, "HISS": 3.93, "TASK": 3.1, "r²SCAN": 2.71}], "agreement": {"margin": 0.05, "HISS against HSE06": {"on_each_member's_sign": {"agree": 3, "disagree": 0}, "on_each_pair's_order": {"agree": 3, "disagree": 0}, "mean_difference": 0.447, "mean_absolute_difference_as_percent_of_the_mean_size": 17.7, "mean_absolute_difference_in_changes_between_members_as_percent_of_their_mean_size": 14.1}, "TASK against HSE06": {"on_each_member's_sign": {"agree": 3, "disagree": 0}, "on_each_pair's_order": {"agree": 3, "disagree": 0}, "mean_difference": -0.403, "mean_absolute_difference_as_percent_of_the_mean_size": 16.0, "mean_absolute_difference_in_changes_between_members_as_percent_of_their_mean_size": 16.9}, "r²SCAN against HSE06": {"on_each_member's_sign": {"agree": 3, "disagree": 0}, "on_each_pair's_order": {"agree": 3, "disagree": 0}, "mean_difference": -0.723, "mean_absolute_difference_as_percent_of_the_mean_size": 28.7, "mean_absolute_difference_in_changes_between_members_as_percent_of_their_mean_size": 9.2}}}, {"quantity": "the level +3/+1 with the passivant, in eV over the valence edge of Al₀.₂₅Ga₀.₇₅N", "methods_and_checks": ["Plane-wave PAW DFT, with waves that fade out about a cutoff of 510 eV and end at 561, the one k-point (¼, ¼, ¼) and 0.01 eV of Gaussian smearing. The meta-GGA r²SCAN and the screened hybrid HSE06 each relaxed all the atoms, at a fixed lattice. The learned potential PET-MAD proposed the forms. Each defect is in its lowest held charge, and a group such as OH is whole unless a note says otherwise. A layer's band edges are calculated apart, in the same functional on a k-mesh, and lined up by the potential at its inner atoms. They are the bulk material's, and lack a thin layer's confinement, though a monolayer's are those of the lone sheet. A crystal's have r²SCAN's shift from spin–orbit coupling, which nothing else has, and a glass's lie in the tails of its bands. Against 10 measured activation energies of H₂'s reaction with dangling bonds and of the H's loss, with zero-point terms, HSE06 was 0.35 eV off on average (16% of their size). That missed our marks, but beat predicting no change between like cases. The others' mean misses were: HISS 0.36 eV (17%), r²SCAN 0.39 eV (18%). At the Si and Ge of a channel, its barriers counted from H₂ in the gas were on average 0.33 eV too low (21%), and its energies to free an H atom 0.48 eV too high (18%). Some of the measured barriers count from H₂ dissolved in the oxide, which could move that first error by 0.1 eV (6%) either way. Those are all in Si, SiGe, SiC or SiO₂, and no other material's, passivant's or step's energy was checked. r²SCAN's anharmonic X–H stretches were on average 2.6% from 12 measured ones, some of them on free surfaces. That failed our check, as it did no better between like cases than predicting no change. Against 10 measured levels of dangling bonds at Si and SiC under SiO₂, HSE06 was 0.58 eV off on average (28% of the gap). That failed our check, as it did no better between like cases than predicting no change. On Si its +1/0 levels were on average 0.31 eV too low (28%), and its 0/−1 levels 0.13 eV too high (12%). On SiC those of a C adatom over a second-layer C, which may not be the measured centre, were 2.01 eV too high (62%). On the hollow site, which was tried afterwards, its +1/0 level was 0.43 eV too low (13%), and its 0/−1 level 0.92 eV too high (28%). Against 46 measured levels of main-group defects in bulk crystals, placed in the middle of such stacks' channels, HSE06 gave a value for 43, and was 0.13 eV off on average (7% of the gap). That missed our marks, but beat predicting no change between like cases. Against 24 measured levels of transition metals placed likewise, HSE06 was 0.18 eV off on average (13% of the gap). That passed our check. Against 9 measured levels in insulators, which are less surely assigned, HSE06 gave a value for 7, and was 0.54 eV off on average (8% of the insulator's calculated gap), mostly too low. That missed our marks, but beat predicting no change between like cases. Against 36 measured valence offsets at insulators, HSE06 was 0.73 eV off on average (36% of their size), mostly too low. That missed our marks, but beat predicting no change between like cases. HSE06's isotropic hyperfine couplings were a median of 22% from 9 measured ones. That missed our marks, but beat predicting no change between like cases. For Al₂O₃ on Al₀.₂₅Ga₀.₇₅N(0001), the HSE06 barrier for holes from Al₀.₂₅Ga₀.₇₅N into amorphous Al₂O₃, at its (0001) face, is 0.77 eV (77%) under the median of 2 laboratories' measurements. For Al₂O₃ on Al₀.₂₅Ga₀.₇₅N(0001), the HSE06 barrier for electrons from Al₀.₂₅Ga₀.₇₅N into amorphous Al₂O₃, at its (0001) face, is 0.64 eV (30%) under one laboratory's measurement. On Al₂O₃ on Al₀.₂₅Ga₀.₇₅N(0001): The disorder of so small a cell leaves a built-in field of about 0.6 V/nm in the film, in HSE06, which shifts its levels with depth. The Al₂O₃ has partly ordered, following the crystal, with its O in five planes, so it is no true glass, though its band edges are taken as the glass's."], "members": [{"member": "at a depth of 0.8 Å (O161, which was bonded to two Al and one Ga)", "note": "In HSE06's charge +3 the passivant has left the vacancy's neighbours, and bonds only to O164. That charge's energies and levels are those of the open vacancy with the passivant beside it. In HSE06's charge +2 the passivant has left the vacancy's neighbours, and bonds only to O164. That charge's energies and levels are those of the open vacancy with the passivant beside it. Bare: In r²SCAN charge +2 lies 0.18 eV lower, by its relaxation alone, once the defect has moved to a site nearby, which isn't counted here. With the passivant: In r²SCAN charge +3 lies 0.15 eV lower, by its relaxation alone, once the defect has moved to a site nearby, which isn't counted here.", "HSE06": 1.41, "HISS": 1.83, "TASK": 0.64, "r²SCAN": 0.67}, {"member": "at a depth of 1.1 Å (O164, which was bonded to two Al and one Ga)", "note": "In HSE06's charge +3 the passivant has left the vacancy's neighbours, and bonds only to O267. The stack's own O267 lies within 1.2 Å of the vacant site, so that charge's energies and levels aren't those of an open vacancy. In HSE06's charge +2 the passivant has left the vacancy's neighbours, and bonds only to O267. The vacancy has itself moved or spread, so that charge's energies and levels include a rearrangement, which the bare defect's may lack. With the passivant: In r²SCAN charge +3 lies 1.56 eV lower, by its relaxation alone, once the defect has moved to a site nearby, which isn't counted here. With the passivant: In HSE06 these atoms have left their sites in the clean stack, by up to 2.2 Å: in charge +3, O267; in charge +2, O185 and O267. The energies and levels of such a charge include that rearrangement."}, {"member": "at a depth of 2.7 Å (O234, which was bonded to four Al)", "note": "In HSE06's charge +3 the passivant has left the vacancy's neighbours, and bonds only to O164. That charge's energies and levels are those of the open vacancy with the passivant beside it. Bare: In HSE06 these atoms have left their sites in the clean stack, by up to 2.3 Å: in charge 0, Al189 and Al276. The energies and levels of such a charge include that rearrangement.", "HSE06": 2.19, "HISS": 2.68, "TASK": 1.55, "r²SCAN": 1.56}, {"member": "at a depth of 4.8 Å (O207, which was bonded to three Al)", "note": "In HSE06's charge +3 the passivant has left the vacancy's neighbours, and bonds only to O217. The vacancy has itself moved or spread, so that charge's energies and levels include a rearrangement. In HSE06's charge +2 the passivant has left the vacancy's neighbours, and bonds only to O217. The vacancy has itself moved or spread, so that charge's energies and levels include a rearrangement. This site's other passivants may count from the higher form, so their energies needn't compare with these. Bare: In HSE06's charge +2 the form given has rebonded, so that the defect left the site at which it was made, or spread into the glass. A level to a charge that stayed includes that rearrangement, which needn't be undone when the carrier returns. Bare: In r²SCAN charge +2 lies 1.03 eV lower, by its relaxation alone, once the defect has moved in another way, which isn't counted here. With the passivant: In r²SCAN charge +3 lies 0.50 eV lower, by its relaxation alone, once the defect has moved to a site nearby, which isn't counted here. With the passivant: In HSE06 these atoms have left their sites in the clean stack, by up to 1.9 Å: in charge +3 and +2, O217. The energies and levels of such a charge include that rearrangement.", "HSE06": 2.11, "HISS": 2.52, "TASK": 1.46, "r²SCAN": 1.43}]}, {"quantity": "the level +2/+1 with the passivant, in eV over the valence edge of Al₀.₂₅Ga₀.₇₅N", "methods_and_checks": ["Plane-wave PAW DFT, with waves that fade out about a cutoff of 510 eV and end at 561, the one k-point (¼, ¼, ¼) and 0.01 eV of Gaussian smearing. The meta-GGA r²SCAN and the screened hybrid HSE06 each relaxed all the atoms, at a fixed lattice. The learned potential PET-MAD proposed the forms. Each defect is in its lowest held charge, and a group such as OH is whole unless a note says otherwise. A layer's band edges are calculated apart, in the same functional on a k-mesh, and lined up by the potential at its inner atoms. They are the bulk material's, and lack a thin layer's confinement, though a monolayer's are those of the lone sheet. A crystal's have r²SCAN's shift from spin–orbit coupling, which nothing else has, and a glass's lie in the tails of its bands. Against 10 measured activation energies of H₂'s reaction with dangling bonds and of the H's loss, with zero-point terms, HSE06 was 0.35 eV off on average (16% of their size). That missed our marks, but beat predicting no change between like cases. The others' mean misses were: HISS 0.36 eV (17%), r²SCAN 0.39 eV (18%). At the Si and Ge of a channel, its barriers counted from H₂ in the gas were on average 0.33 eV too low (21%), and its energies to free an H atom 0.48 eV too high (18%). Some of the measured barriers count from H₂ dissolved in the oxide, which could move that first error by 0.1 eV (6%) either way. Those are all in Si, SiGe, SiC or SiO₂, and no other material's, passivant's or step's energy was checked. r²SCAN's anharmonic X–H stretches were on average 2.6% from 12 measured ones, some of them on free surfaces. That failed our check, as it did no better between like cases than predicting no change. Against 10 measured levels of dangling bonds at Si and SiC under SiO₂, HSE06 was 0.58 eV off on average (28% of the gap). That failed our check, as it did no better between like cases than predicting no change. On Si its +1/0 levels were on average 0.31 eV too low (28%), and its 0/−1 levels 0.13 eV too high (12%). On SiC those of a C adatom over a second-layer C, which may not be the measured centre, were 2.01 eV too high (62%). On the hollow site, which was tried afterwards, its +1/0 level was 0.43 eV too low (13%), and its 0/−1 level 0.92 eV too high (28%). Against 46 measured levels of main-group defects in bulk crystals, placed in the middle of such stacks' channels, HSE06 gave a value for 43, and was 0.13 eV off on average (7% of the gap). That missed our marks, but beat predicting no change between like cases. Against 24 measured levels of transition metals placed likewise, HSE06 was 0.18 eV off on average (13% of the gap). That passed our check. Against 9 measured levels in insulators, which are less surely assigned, HSE06 gave a value for 7, and was 0.54 eV off on average (8% of the insulator's calculated gap), mostly too low. That missed our marks, but beat predicting no change between like cases. Against 36 measured valence offsets at insulators, HSE06 was 0.73 eV off on average (36% of their size), mostly too low. That missed our marks, but beat predicting no change between like cases. HSE06's isotropic hyperfine couplings were a median of 22% from 9 measured ones. That missed our marks, but beat predicting no change between like cases. For Al₂O₃ on Al₀.₂₅Ga₀.₇₅N(0001), the HSE06 barrier for holes from Al₀.₂₅Ga₀.₇₅N into amorphous Al₂O₃, at its (0001) face, is 0.77 eV (77%) under the median of 2 laboratories' measurements. For Al₂O₃ on Al₀.₂₅Ga₀.₇₅N(0001), the HSE06 barrier for electrons from Al₀.₂₅Ga₀.₇₅N into amorphous Al₂O₃, at its (0001) face, is 0.64 eV (30%) under one laboratory's measurement. On Al₂O₃ on Al₀.₂₅Ga₀.₇₅N(0001): The disorder of so small a cell leaves a built-in field of about 0.6 V/nm in the film, in HSE06, which shifts its levels with depth. The Al₂O₃ has partly ordered, following the crystal, with its O in five planes, so it is no true glass, though its band edges are taken as the glass's."], "members": [{"member": "at a depth of 0.8 Å (O161, which was bonded to two Al and one Ga)", "note": "In HSE06 these two charges are never the lowest together. In HSE06's charge +3 the passivant has left the vacancy's neighbours, and bonds only to O164. That charge's energies and levels are those of the open vacancy with the passivant beside it. In HSE06's charge +2 the passivant has left the vacancy's neighbours, and bonds only to O164. That charge's energies and levels are those of the open vacancy with the passivant beside it. Bare: In r²SCAN charge +2 lies 0.18 eV lower, by its relaxation alone, once the defect has moved to a site nearby, which isn't counted here. With the passivant: In r²SCAN charge +3 lies 0.15 eV lower, by its relaxation alone, once the defect has moved to a site nearby, which isn't counted here.", "HSE06": 0.62, "HISS": 0.99, "TASK": -0.41, "r²SCAN": -0.05}, {"member": "at a depth of 1.1 Å (O164, which was bonded to two Al and one Ga)", "note": "In HSE06 these two charges are never the lowest together. In HSE06's charge +3 the passivant has left the vacancy's neighbours, and bonds only to O267. The stack's own O267 lies within 1.2 Å of the vacant site, so that charge's energies and levels aren't those of an open vacancy. In HSE06's charge +2 the passivant has left the vacancy's neighbours, and bonds only to O267. The vacancy has itself moved or spread, so that charge's energies and levels include a rearrangement, which the bare defect's may lack. With the passivant: In r²SCAN charge +3 lies 1.56 eV lower, by its relaxation alone, once the defect has moved to a site nearby, which isn't counted here. With the passivant: In HSE06 these atoms have left their sites in the clean stack, by up to 2.2 Å: in charge +3, O267; in charge +2, O185 and O267. The energies and levels of such a charge include that rearrangement.", "HSE06": 1.02, "HISS": 1.58, "TASK": -0.08, "r²SCAN": 0.35}, {"member": "at a depth of 4.8 Å (O207, which was bonded to three Al)", "note": "In HSE06 these two charges are never the lowest together. In HSE06's charge +3 the passivant has left the vacancy's neighbours, and bonds only to O217. The vacancy has itself moved or spread, so that charge's energies and levels include a rearrangement. In HSE06's charge +2 the passivant has left the vacancy's neighbours, and bonds only to O217. The vacancy has itself moved or spread, so that charge's energies and levels include a rearrangement. This site's other passivants may count from the higher form, so their energies needn't compare with these. Bare: In HSE06's charge +2 the form given has rebonded, so that the defect left the site at which it was made, or spread into the glass. A level to a charge that stayed includes that rearrangement, which needn't be undone when the carrier returns. Bare: In r²SCAN charge +2 lies 1.03 eV lower, by its relaxation alone, once the defect has moved in another way, which isn't counted here. With the passivant: In r²SCAN charge +3 lies 0.50 eV lower, by its relaxation alone, once the defect has moved to a site nearby, which isn't counted here. With the passivant: In HSE06 these atoms have left their sites in the clean stack, by up to 1.9 Å: in charge +3 and +2, O217. The energies and levels of such a charge include that rearrangement.", "HSE06": 0.84, "HISS": 1.12, "TASK": -0.19, "r²SCAN": 0.15}], "agreement": {"margin": 0.05, "HISS against HSE06": {"on_each_member's_sign": {"agree": 3, "disagree": 0}, "on_each_pair's_order": {"agree": 3, "disagree": 0}, "mean_difference": 0.403, "mean_absolute_difference_as_percent_of_the_mean_size": 48.8, "mean_absolute_difference_in_changes_between_members_as_percent_of_their_mean_size": 70.0}, "TASK against HSE06": {"on_each_member's_sign": {"agree": 0, "disagree": 3}, "on_each_pair's_order": {"agree": 3, "disagree": 0}, "mean_difference": -1.05, "mean_absolute_difference_as_percent_of_the_mean_size": 127.4, "mean_absolute_difference_in_changes_between_members_as_percent_of_their_mean_size": 17.5}, "r²SCAN against HSE06": {"on_each_member's_sign": {"agree": 2, "disagree": 0, "too_close_to_tell": 1}, "on_each_pair's_order": {"agree": 3, "disagree": 0}, "mean_difference": -0.677, "mean_absolute_difference_as_percent_of_the_mean_size": 81.9, "mean_absolute_difference_in_changes_between_members_as_percent_of_their_mean_size": 5.0}}}]}